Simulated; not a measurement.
{"material": "amorphous SiO₂/largely crystalline HfO₂ with an oxide layer of 50% Pr and 50% Zr", "family": "dipole layers between amorphous silica and largely crystalline hafnia", "design": {"dopant": "Zr", "codopant": "Pr", "share": 50}, "added_cations_1e14_per_cm2": {"Pr": 3.63, "Zr": 3.63}, "method": "Learned potentials made this structure. NEP89 quenched the two films, and PET-MAD relaxed them, and then, with every mass set to 25 u, melted the middle of the stack at 5000 K, held it at 3200 K for 4.5 ps, cooled it to 1400 K in 9 ps and then to 100 K, and relaxed it. r²SCAN in our DFT code at 500 eV (PAW, Γ point, dipole correction) then relaxed it for up to 12 steps, towards 0.12 eV/Å. Atoms tagged 0 stayed where the potentials put them, and those tagged 2 moved as one body. The undoped stacks' and crystalline oxides' values were calculated beforehand in our DFT code, with the same PAW files. A threshold shift is the vacuum step of a blank, which is the same stack with a layer of HfO₂, less this stack's. The learned potential is poor for open 4f shells, so it melted La in place of Pr, and only the DFT relaxation tells the two apart. There Pr is trivalent, with its 4f electrons held in the core, so their levels are left out of the gap.", "check_against_measurements": "This method missed its check: for six elements, differences between mean shifts were 0.32 V off, where 0.25 was allowed and predicting no change gives 0.44. That supports a large change's direction, and not its size. The other quantities are unchecked. No measured shift was compared for Pr. No measured shift was compared for Zr.", "limits": "There is no silicon channel, gate metal or fixed charge, and the layer was put at the interface by hand. The potentials have no explicit long-range electrostatics. PET-MAD's energies favour large dipoles more than r²SCAN's do, so it probably exaggerates differences between layers. The slab's free faces can set its gap. The melt's height is fixed by an assumed volume for each oxide, which the added thickness mostly repeats.", "note": "This is one small glass. Its step scatters from glass to glass by 0.6 to 1.2 V, depending on the layer, so only the mean of many is a prediction. A state's shares are as our DFT code divides it among the atoms, and another division would give other shares.", "caution": "Some of these results are doubtful; see the notes after them.", "zero_of_the_shifts": "The blank only adds HfO₂ to HfO₂, which should shift nothing, yet its vacuum step lies 0.26 ± 0.05 V from that of the stack with no layer, for an unknown cause. So the zero of these shifts is unsure by about that much, and those from the blank were mostly more negative than the measured ones.", "threshold_shift_of_all_cells_V": {"mean": -0.477, "standard_error": 0.066, "cells": 127, "mean_from_the_stack_with_no_layer": -0.214}, "r2SCAN": {"vacuum_step_hafnia_less_silica_eV": 0.153, "slab_gap_eV": 3.922, "highest_filled_state_shares": {"O": 0.95, "Si": 0.01, "Hf": 0.02, "Pr": 0.01, "Zr": 0.01}, "lowest_empty_state_shares": {"O": 0.65, "Si": 0.35, "Hf": 0.0, "Pr": 0.0, "Zr": 0.0}, "threshold_shift_V": -1.673, "largest_force_left_eV_per_angstrom": 0.524, "dopants": {"Pr": {"effective_coordination_number": 5.37, "oxygen_bond_angstrom": 2.413, "share_of_its_oxygens_on_Si": 0.35, "share_of_its_oxygens_on_Hf": 0.48}, "Zr": {"effective_coordination_number": 5.27, "oxygen_bond_angstrom": 2.079, "share_of_its_oxygens_on_Si": 0.42, "share_of_its_oxygens_on_Hf": 0.42}}, "Si_O_Si_bridges": 43, "oxygens_on_one_Si": 10, "O_O_bonds": 0}, "structure_from_the_learned_potentials": {"cell_angstrom": [10.5, 10.5, 30.0], "elements": "O Si O Si O O O Si O O Si Si O O Si Si O Si O Si O O O O O O Si O O Si Si O Si O O O O O O O O O Si O Si Si Si Si O O O O O O O O Si Si O O O O Si Si O O Si O O O O Si O O Hf O Hf O O O O O O O Hf Hf O Hf O O O O O O O O O O O Hf O Hf O O O Hf Hf O Hf O Hf O O O O Hf O O O O O Hf Hf Hf O Hf O Hf O O O O O Hf Hf O Hf Hf Hf O Hf O Hf O Pr O Pr O O O Zr O O Zr O O O O Pr O O Zr Zr Pr O O", "tags": "1001101011100111000101100011100111001000000110010111100010001011001111101211211111111112221221112222222121112221222121212221111122212112222111221111111111111111111111", "positions_angstrom": [[6.118, 2.018, 10.168], [8.084, 5.656, 6.92], [2.458, 1.23, 8.116], [0.666, 1.135, 13.855], [4.238, 6.323, 10.259], [4.621, 7.228, 5.825], [2.349, 2.859, 10.237], [8.967, 0.831, 7.504], [1.749, 7.452, 16.458], [6.466, 5.387, 11.149], [2.14, 1.637, 11.352], [7.81, 8.662, 7.121], [7.625, 8.585, 8.754], [8.557, 7.152, 10.83], [1.382, 6.819, 12.711], [6.167, 8.798, 9.42], [8.011, 5.58, 8.548], [2.859, 3.557, 6.087], [8.404, 7.239, 6.593], [8.438, 6.969, 16.383], [5.014, 1.647, 7.562], [8.154, 8.706, 12.937], [8.328, 5.82, 12.974], [6.356, 9.006, 6.489], [0.539, 3.223, 8.284], [4.599, 8.04, 8.288], [6.571, 1.948, 11.79], [9.003, 4.652, 10.702], [3.948, 6.098, 15.408], [5.016, 5.669, 6.239], [3.93, 6.607, 8.714], [9.708, 7.132, 15.318], [1.238, 7.366, 9.61], [3.416, 0.754, 11.611], [9.648, 1.973, 6.555], [4.716, 5.544, 7.816], [0.963, 0.765, 10.695], [10.43, 6.488, 9.272], [6.643, 5.344, 6.155], [5.637, 10.237, 9.078], [2.336, 6.854, 8.472], [2.965, 3.714, 7.698], [6.07, 1.26, 8.709], [5.768, 9.228, 14.446], [5.407, 6.592, 11.373], [10.417, 3.417, 6.765], [4.815, 8.59, 6.759], [8.721, 10.146, 12.34], [9.85, 0.458, 8.798], [9.476, 9.66, 10.991], [9.772, 0.395, 13.316], [1.428, 2.126, 12.77], [1.724, 6.953, 11.099], [3.967, 4.629, 5.492], [7.546, 1.38, 8.062], [0.984, 8.976, 9.364], [8.848, 7.314, 12.438], [3.644, 0.997, 6.974], [3.87, 9.921, 6.544], [9.304, 4.615, 6.535], [5.471, 1.916, 12.926], [1.226, 3.705, 5.783], [9.005, 5.982, 9.783], [7.81, 4.743, 11.813], [8.76, 9.914, 6.716], [3.258, 1.998, 5.727], [0.091, 10.185, 9.967], [5.928, 8.082, 10.781], [7.531, 3.23, 12.236], [7.105, 6.482, 15.534], [4.604, 4.342, 17.296], [2.073, 2.758, 8.65], [2.946, 4.9, 19.257], [3.206, 9.113, 22.687], [4.91, 3.729, 19.211], [6.793, 4.675, 18.941], [1.454, 7.999, 22.972], [1.512, 7.377, 20.776], [10.001, 7.778, 18.887], [4.988, 2.428, 20.863], [0.119, 4.862, 19.358], [8.53, 5.261, 20.586], [6.702, 7.577, 19.017], [5.171, 8.432, 16.85], [3.236, 0.903, 20.316], [3.354, 6.459, 20.457], [4.866, 7.78, 20.816], [10.204, 0.086, 24.075], [8.453, 4.184, 24.501], [4.952, 4.183, 24.508], [4.996, 5.198, 20.672], [8.456, 1.378, 24.45], [1.456, 9.438, 24.499], [8.478, 2.537, 20.444], [10.434, 2.296, 18.537], [1.375, 2.592, 20.809], [10.203, 9.114, 22.686], [8.453, 9.436, 24.501], [4.954, 6.626, 24.451], [3.205, 5.333, 24.077], [10.201, 1.336, 22.49], [3.206, 0.083, 24.078], [1.451, 6.627, 24.444], [1.615, 4.439, 16.972], [1.45, 1.379, 24.447], [8.313, 8.925, 19.09], [10.123, 6.529, 20.408], [3.479, 7.311, 18.603], [6.704, 0.084, 24.077], [3.206, 3.864, 22.686], [8.452, 2.748, 22.975], [3.384, 10.069, 18.724], [6.7, 3.864, 22.688], [3.206, 1.337, 22.495], [4.954, 9.434, 24.504], [10.093, 1.086, 20.288], [6.699, 6.587, 22.495], [0.364, 9.941, 16.317], [6.702, 9.115, 22.685], [6.624, 10.132, 18.498], [10.204, 6.586, 22.491], [8.453, 7.999, 22.975], [6.702, 5.332, 24.079], [3.117, 5.808, 17.12], [6.226, 2.239, 18.543], [8.73, 4.027, 18.846], [8.917, 5.706, 17.298], [1.558, 3.456, 18.947], [1.457, 4.185, 24.501], [3.205, 6.587, 22.493], [4.957, 1.377, 24.453], [5.2, 1.015, 15.88], [8.455, 6.625, 24.445], [4.987, 8.845, 18.954], [6.629, 1.109, 20.211], [10.205, 3.862, 22.686], [4.954, 7.996, 22.976], [1.456, 2.748, 22.973], [10.205, 5.333, 24.074], [8.439, 7.765, 20.883], [6.769, 6.197, 20.416], [3.245, 2.311, 18.877], [4.953, 2.746, 22.978], [6.702, 1.338, 22.493], [10.489, 4.689, 15.378], [1.694, 10.433, 14.193], [1.382, 9.034, 18.342], [7.945, 0.795, 16.022], [7.496, 0.591, 11.897], [2.245, 7.849, 13.61], [0.826, 8.46, 15.029], [1.348, 0.031, 20.328], [9.688, 10.458, 18.526], [6.401, 9.969, 16.266], [0.204, 2.074, 15.118], [8.127, 8.472, 16.958], [5.108, 6.81, 12.897], [10.401, 7.615, 12.788], [6.369, 2.921, 16.293], [1.11, 5.425, 13.449], [5.05, 10.386, 20.521], [9.691, 1.166, 16.781], [5.398, 7.272, 14.912], [4.108, 0.261, 13.717], [8.323, 10.447, 20.567], [8.683, 3.131, 16.944]]}, "structure_after_r2SCAN": {"cell_angstrom": [10.5, 10.5, 30.0], "elements": "O Si O Si O O O Si O O Si Si O O Si Si O Si O Si O O O O O O Si O O Si Si O Si O O O O O O O O O Si O Si Si Si Si O O O O O O O O Si Si O O O O Si Si O O Si O O O O Si O O Hf O Hf O O O O O O O Hf Hf O Hf O O O O O O O O O O O Hf O Hf O O O Hf Hf O Hf O Hf O O O O Hf O O O O O Hf Hf Hf O Hf O Hf O O O O O Hf Hf O Hf Hf Hf O Hf O Hf O Pr O Pr O O O Zr O O Zr O O O O Pr O O Zr Zr Pr O O", "tags": "1001101011100111000101100011100111001000000110010111100010001011001111101211211111111112221221112222222121112221222121212221111122212112222111221111111111111111111111", "positions_angstrom": [[6.044, 2.032, 10.149], [8.084, 5.656, 6.92], [2.458, 1.23, 8.116], [0.449, 1.074, 13.709], [4.264, 6.188, 10.193], [4.621, 7.228, 5.825], [2.245, 2.872, 10.24], [8.967, 0.831, 7.504], [1.17, 7.139, 16.143], [6.504, 5.253, 11.155], [2.044, 1.63, 11.306], [7.81, 8.662, 7.121], [7.625, 8.585, 8.754], [8.601, 6.966, 11.018], [1.446, 6.794, 12.627], [6.168, 8.79, 9.426], [8.011, 5.58, 8.548], [2.859, 3.557, 6.087], [8.404, 7.239, 6.593], [7.918, 6.95, 15.771], [5.014, 1.647, 7.562], [8.058, 8.607, 12.858], [8.431, 5.502, 12.984], [6.356, 9.006, 6.489], [0.539, 3.223, 8.284], [4.599, 8.04, 8.288], [6.493, 1.864, 11.768], [9.022, 4.508, 10.594], [3.514, 5.838, 15.156], [5.016, 5.669, 6.239], [3.93, 6.607, 8.714], [9.115, 7.284, 14.572], [1.239, 7.365, 9.598], [3.362, 0.79, 11.452], [9.648, 1.973, 6.555], [4.716, 5.544, 7.816], [0.848, 0.714, 10.761], [10.43, 6.488, 9.272], [6.643, 5.344, 6.155], [5.637, 10.237, 9.078], [2.336, 6.854, 8.472], [2.965, 3.714, 7.698], [6.07, 1.26, 8.709], [5.349, 9.205, 14.14], [5.434, 6.453, 11.275], [10.417, 3.417, 6.765], [4.815, 8.59, 6.759], [8.544, 10.009, 12.2], [9.85, 0.458, 8.798], [9.332, 9.574, 10.855], [9.584, 0.381, 13.101], [1.366, 2.079, 12.761], [1.83, 6.944, 11.042], [3.967, 4.629, 5.492], [7.546, 1.38, 8.062], [0.984, 8.976, 9.364], [8.889, 7.163, 12.736], [3.644, 0.997, 6.974], [3.87, 9.921, 6.544], [9.304, 4.615, 6.535], [5.445, 1.935, 12.964], [1.226, 3.705, 5.783], [9.018, 5.943, 9.835], [7.869, 4.572, 11.75], [8.76, 9.914, 6.716], [3.258, 1.998, 5.727], [0.029, 10.136, 9.964], [5.952, 7.964, 10.72], [7.59, 3.041, 12.143], [6.537, 6.54, 15.028], [4.118, 4.044, 16.962], [2.073, 2.758, 8.65], [2.388, 4.639, 18.935], [2.681, 8.816, 22.318], [4.444, 3.452, 18.86], [6.311, 4.519, 18.509], [0.928, 7.702, 22.604], [0.976, 7.087, 20.37], [9.434, 7.438, 18.513], [4.458, 2.138, 20.494], [-0.494, 4.545, 18.952], [7.97, 4.965, 20.276], [6.179, 7.362, 18.602], [4.615, 8.371, 16.495], [2.708, 0.653, 19.953], [2.846, 6.199, 20.093], [4.372, 7.503, 20.444], [9.679, -0.211, 23.707], [7.928, 3.886, 24.133], [4.427, 3.886, 24.14], [4.493, 4.934, 20.271], [7.93, 1.081, 24.082], [0.931, 9.14, 24.131], [7.974, 2.233, 20.245], [9.902, 1.985, 18.276], [0.879, 2.283, 20.445], [9.678, 8.816, 22.318], [7.928, 9.138, 24.133], [4.428, 6.329, 24.083], [2.68, 5.036, 23.709], [9.676, 1.039, 22.122], [2.681, -0.214, 23.71], [0.926, 6.33, 24.076], [1.144, 4.135, 16.653], [0.925, 1.082, 24.079], [7.808, 8.655, 18.727], [9.583, 6.208, 20.035], [2.98, 7.061, 18.236], [6.179, -0.213, 23.709], [2.681, 3.566, 22.318], [7.927, 2.451, 22.607], [2.831, 9.823, 18.379], [6.175, 3.567, 22.319], [2.68, 1.04, 22.127], [4.429, 9.137, 24.136], [9.626, 0.752, 19.977], [6.173, 6.29, 22.127], [-0.008, 9.775, 16.047], [6.176, 8.818, 22.317], [6.133, 9.922, 18.176], [9.678, 6.289, 22.123], [7.927, 7.702, 22.607], [6.177, 5.035, 23.711], [2.627, 5.52, 16.805], [5.935, 2.075, 18.296], [8.122, 3.601, 18.684], [8.569, 5.668, 16.487], [1.032, 3.195, 18.57], [0.932, 3.888, 24.133], [2.68, 6.29, 22.125], [4.432, 1.08, 24.085], [4.797, 0.913, 15.713], [7.93, 6.328, 24.077], [4.454, 8.63, 18.585], [6.125, 0.803, 19.91], [9.68, 3.564, 22.318], [4.429, 7.699, 22.608], [0.93, 2.451, 22.605], [9.68, 5.036, 23.706], [7.903, 7.47, 20.505], [6.241, 5.98, 20.019], [2.744, 2.065, 18.511], [4.428, 2.449, 22.61], [6.177, 1.041, 22.125], [10.04, 4.586, 15.065], [1.463, 10.35, 14.039], [0.838, 8.7, 18.081], [7.534, 0.673, 15.678], [7.272, 0.408, 11.756], [2.317, 7.817, 13.574], [0.596, 8.423, 14.739], [0.837, -0.295, 20.026], [9.214, 10.153, 18.19], [6.011, 9.838, 15.972], [-0.113, 1.965, 14.959], [7.673, 8.372, 16.539], [4.85, 6.628, 12.702], [10.497, 7.684, 12.644], [5.992, 2.829, 15.942], [1.016, 5.445, 13.345], [4.517, 10.116, 20.165], [9.264, 0.984, 16.496], [4.73, 7.251, 14.611], [3.824, 0.315, 13.618], [7.824, 10.147, 20.232], [8.254, 2.984, 16.675]]}, "notes_on_the_results": {"known_limit": "Where our DFT code holds a lanthanide's 4f shell in the core, it uses pslibrary's PAW files with an added f projector. That projector was set by agreement with VASP, so a repeat in VASP isn't wholly independent. "}, "run_times": ["melt and quench of 2 cells with the learned potential PET-MAD, 64 runs (166 atoms): 2,256 to 5,454 s each on 4 vCPUs (AMD EPYC, Intel Xeon).", "r²SCAN relaxation in our DFT code, 128 runs (166 atoms): 138 to 1,035 s each on 16 vCPUs (AMD EPYC, Intel Xeon).", "HSE06 single point in our DFT code, 4 runs (166 atoms): 427 to 1,024 s each on 16 vCPUs (AMD EPYC, Intel Xeon)."]}